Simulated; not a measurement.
{"formula": "Cs3CaIn3I8", "space_group": "R-3m", "property": "Bader charges", "method": {"name": "r²SCAN+rVV10, with Bader's analysis of the density", "program": "our DFT code", "known_error": "In our tests on over 100 crystals, our DFT code's and VASP's mean charges of an element differed by 0.01 e in the median, and by about 0.3 e at most, in perchlorates, where our DFT code's match a calculation with all the electrons."}, "notes": ["A Bader charge is not an oxidation state: in a salt it's usually smaller, and in an alloy it also counts how the atoms share the space.", "Our own script averages the atoms' charges, and gives any maximum of the density on a bond between two like atoms of a non-metal or metalloid to those atoms.", "The values leave out spin–orbit coupling.", "The remaining notes are on the crystal's structure and ground state.", "The gap of a halide in r²SCAN+rVV10 is typically 25 to 35% too narrow, by our tests."], "values": {"mean_charges_e": {"Cs": 0.81, "Ca": 1.53, "In": 0.65, "I": -0.74}, "mean_basin_volumes_Å3": {"Cs": 40.8, "Ca": 15.0, "In": 33.5, "I": 55.2}}, "structure": {"cell": {"a": 9.923, "c": 26.451}, "sites": [["Cs", "9d", 0.5, 0, 0.5], ["Ca", "3a", 0, 0, 0], ["In", "9e", 0.5, 0, 0], ["I", "6c", 0, 0, 0.2593], ["I", "18h", 0.1519, 0.8481, 0.0674]], "relaxed_in": "r²SCAN+rVV10", "starting_structure": "a calculated one from the Alexandria database"}, "ground_state": {"method": "r²SCAN+rVV10", "program": "our DFT code", "energy_above_hull_meV_per_atom": 75, "magnetic_order": "none"}, "notes_on_the_results": {"notes": ["The basins leave out 10% of the cell, where the density is under 0.001 electrons per bohr³."]}, "run_times": {"this_property": ["Our DFT code, r²SCAN+rVV10 single point with Bader charges (15 atoms, 4×4×4 k-mesh): 94 s on 4 vCPUs (Intel Xeon)."]}}